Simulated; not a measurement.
{"formula": "Ca3SiO4Cl2", "space_group": "P2_1/c", "property": "orbital make-up of the electronic states", "method": {"name": "r²SCAN, with Löwdin's projections of the states", "program": "our DFT code", "known_error": "In our tests on 61 crystals, our DFT code and VASP agreed within 0.05 eV on a centre and 1 point on a share nine times in ten, but another choice of orbitals often changes a share by 10 to 60% of itself, and typically moves a centre by 0.1 eV, or by 0.3 for an early metal's d and 0.7 for a metal's p."}, "notes": ["Our DFT code projects the states on free atoms' orbitals, made orthogonal by Löwdin's method, and our own script averages over energy, so counts and shares are approximate.", "A shell's centre is the mean energy of the middle 80% of its filled states, over all its element's atoms, and its marks are the means around their 10% and 90% points. Its count includes its share of the bonds, so a formally empty shell has one too.", "What a shell has below the lowest energy that is counted, as in the 2s bands of N, O and F, is left out, so its count can be short.", "Energies are from the valence-band top, and states are counted down to −12 eV. A shell may have gaps between its marks, so its centre is a mean and needn't be a level. Weight in a distant band can pull a mark far out, and the centre too.", "The shares of the highest filled and the lowest empty state are means over any states that are degenerate with them. Those within 0.3 eV can differ, since a flatter band nearby can outweigh that state.", "The empty d shell of Ca is projected on for the shares, and not for the counts.", "The d shell of Ca is wide enough to take in part of the neighbours' states, so its weight in the filled states can be too high.", "The remaining notes are on the crystal's structure and ground state.", "A real form can lie above another if it is made at high pressure or temperature. DFT can also misrank two forms, as r²SCAN puts rutile above anatase, and hcp Co above bcc.", "The gap in r²SCAN is typically 20 to 30% too narrow, by our tests."], "caution": "Some of these results are doubtful; see the notes after them.", "values": {"filled_shells": {"Si 3p": {"electrons_per_atom": 0.9, "centre_eV": -3.35, "lower_mark_eV": -3.7, "upper_mark_eV": -2.3}, "O 2p": {"electrons_per_atom": 5.3, "centre_eV": -1.75, "lower_mark_eV": -4.0, "upper_mark_eV": -0.3}, "Cl 3p": {"electrons_per_atom": 5.7, "centre_eV": -1.51, "lower_mark_eV": -2.6, "upper_mark_eV": -0.4}}, "shares_within_0.3_eV_of_the_valence_band_top_percent": {"O 2p": 67, "Cl 3p": 28, "Ca 3d": 3, "the rest": 2}, "shares_within_0.3_eV_of_the_conduction_band_bottom_percent": {"Ca 3d": 40, "Cl 3p": 2, "O 2p": 2, "the rest": 56}, "shares_of_the_highest_filled_state_percent": {"O 2p": 57, "Cl 3p": 40, "Ca 3d": 2, "the rest": 1}, "shares_of_the_lowest_empty_state_percent": {"Ca 3d": 26, "O 2p": 1, "Cl 3p": 1, "the rest": 72}}, "structure": {"cell": {"a": 5.892, "b": 10.183, "c": 10.95, "beta": 90}, "sites": [["Ca", "4e", 0.0682, 0.2082, 0.1195], ["Ca", "4e", 0.2521, 0.554, 0.1188], ["Ca", "4e", 0.4317, 0.6141, 0.6242], ["Si", "4e", 0.4316, 0.7396, 0.3707], ["O", "4e", 0.266, 0.7256, 0.9857], ["O", "4e", 0.2653, 0.7151, 0.2547], ["O", "4e", 0.3887, 0.1481, 0.6717], ["O", "4e", 0.4218, 0.1114, 0.0855], ["Cl", "4e", 0.0484, 0.0543, 0.8553], ["Cl", "4e", 0.2252, 0.1043, 0.3994]], "relaxed_in": "r²SCAN", "starting_structure": "a measured one from the Crystallography Open Database"}, "ground_state": {"method": "r²SCAN", "program": "our DFT code", "energy_above_hull_meV_per_atom": 9, "magnetic_order": "none"}, "notes_on_the_results": {"notes": ["The rest of the states lies in shells that aren't named, such as most elements' outer s, or in no orbital, as between the atoms. At the conduction-band bottom it is so large that the named shells are a poor description. Most metals' empty p shells aren't projected on, so their neighbours' counts and shares take in part of that weight.", "The remaining notes are on the crystal's structure and ground state.", "The crystal lies 9 meV per atom above another structure of this formula, a measured one (COD 2106044) in space group P2_1/c too but with its atoms arranged differently."]}, "run_times": {"this_property": ["Our DFT code, r²SCAN single point with density of states, 2 runs (40 atoms, 45 k-points, 300-point k-mesh for the density of states): 94 s to 1.9 min each on 16 vCPUs (AMD EPYC).", "Of these, the runs added for the analysis of the shells (methods run: r²SCAN) used 30 vCPU-minutes.", "Of these, the runs added for the analysis of the band edges (methods run: r²SCAN) used 25 vCPU-minutes.", "A calculation may also rest on runs that weren't added for it."]}}